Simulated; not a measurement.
{"material": "amorphous Ge₃₆In₅Se₅₉", "nominal_atomic_percent": {"Ge": 36.0, "In": 5.0, "Se": 59.0}, "how_its_cells_were_made": "A learned potential (a NEP) cooled 6 melts of about 100 atoms (starting temperature 1200 K) at 0.7 K/ps, under 0.3 GPa, and another, PET-MAD, annealed them. VASP, in r²SCAN+rVV10 without spin, then relaxed each glass's atoms and volume at 0 K. The melts were cooled under a load, which was chosen to bring six trial glasses near their measured densities. So fast a quench leaves more disorder than a real glass has, and the composition may really crystallise or unmix.", "cell": "Number 6 of 6. One cell's values scatter about the glass's.", "atoms_in_the_cell": {"Ge": 36, "In": 6, "Se": 59}, "structure": {"method": "A learned potential's quench, last relaxed in r²SCAN+rVV10 by our DFT code.", "cubic_cell_side_angstrom": 14.098, "positions_angstrom": {"Ge": [[3.28, 10.94, 0.52], [9.81, 8.25, 2.29], [5.52, 0.74, 7.63], [8.22, 0.67, 0.55], [9.13, 11.31, 1.29], [8.18, 7.84, 7.12], [1.33, 2.88, 11.07], [12.43, 1.33, 10.93], [4.24, 5.26, 11.52], [2.98, 4.24, 2.34], [4.97, 6.7, 4.42], [10.22, 5.4, 11.54], [2.92, 0.18, 13.0], [12.6, 10.39, 2.53], [0.62, 0.66, 2.93], [7.13, 7.32, 11.22], [0.26, 9.96, 12.31], [7.18, 7.87, 4.76], [0.51, 7.39, 11.37], [12.37, 7.11, 14.05], [2.59, 7.46, 0.37], [4.36, 1.99, 14.08], [11.63, 2.71, 5.32], [6.3, 4.21, 6.48], [13.69, 3.82, 3.38], [4.59, 9.84, 3.07], [11.24, 12.16, 14.03], [1.28, 6.09, 9.27], [2.96, 13.01, 5.9], [7.23, 3.88, 12.87], [12.72, 4.09, 8.53], [13.57, 12.31, 12.94], [3.86, 11.88, 8.05], [1.13, 10.01, 7.81], [8.59, 1.61, 6.1], [13.26, 12.18, 5.3]], "In": [[9.38, 13.89, 11.72], [7.28, 11.71, 7.89], [5.65, 1.88, 2.48], [11.51, 9.65, 6.91], [4.38, 8.82, 9.75], [11.49, 12.0, 9.51]], "Se": [[5.55, 13.18, 9.42], [5.44, 2.62, 11.96], [12.07, 9.1, 12.87], [4.21, 5.27, 6.18], [12.13, 7.48, 2.31], [7.11, 3.01, 4.56], [0.87, 13.87, 0.1], [10.8, 3.21, 7.51], [2.69, 0.83, 10.74], [10.15, 10.36, 3.44], [7.09, 13.8, 12.84], [11.26, 12.25, 6.59], [6.33, 9.51, 11.43], [13.64, 9.87, 4.83], [13.63, 13.21, 10.67], [2.86, 4.23, 9.53], [10.24, 1.09, 4.35], [3.91, 12.1, 12.7], [8.98, 9.09, 0.27], [2.7, 3.76, 0.02], [2.52, 7.77, 8.05], [4.89, 9.19, 0.75], [3.38, 1.14, 6.9], [7.24, 13.87, 2.47], [12.71, 13.05, 3.17], [8.38, 6.58, 3.08], [6.93, 13.63, 6.03], [0.32, 6.03, 13.54], [1.22, 5.55, 3.24], [13.99, 2.11, 9.04], [14.02, 2.24, 5.2], [5.31, 10.0, 7.4], [14.02, 5.61, 7.33], [13.58, 2.39, 1.56], [9.3, 10.51, 8.81], [10.42, 7.57, 6.11], [1.21, 9.67, 0.56], [0.66, 13.18, 6.81], [9.42, 7.39, 10.55], [3.2, 8.32, 4.25], [8.26, 5.37, 6.94], [6.37, 2.77, 8.42], [10.62, 5.5, 13.88], [6.8, 6.18, 13.33], [5.71, 6.29, 9.63], [7.96, 3.08, 0.91], [8.84, 3.51, 11.17], [10.17, 11.42, 11.94], [11.65, 4.75, 4.1], [3.39, 11.9, 2.7], [10.58, 0.57, 14.06], [10.43, 0.49, 9.51], [6.75, 10.13, 3.91], [5.0, 5.5, 2.32], [12.41, 4.89, 10.78], [3.24, 2.26, 3.56], [2.48, 10.96, 9.78], [2.97, 7.64, 11.95], [13.04, 9.65, 9.08]]}}, "density": {"method": "The volume that VASP's r²SCAN+rVV10 gave after the learned potential's quench.", "known_error": "It was about 4% under the measured density in 32 chalcogenide glasses and films.", "g_per_cm3": 4.72}, "thermal_conductivity": {"method": "Calculated by the harmonic theory of Allen and Feldman, in r²SCAN+rVV10 without spin, by our plane-wave PAW DFT code. That relaxed the cell's atoms again at its volume, to 0.003 eV/Å, and found its force constants by perturbation theory, at 300 eV and Γ. They were interpolated to 4×4×4 wavevectors, with the long-ranged forces of the Born charges. A mode's diffusivity sums its couplings to the others by the heat flux, and we gave that sum's delta function a Gaussian's standard deviation of 0.41 meV, which is four spacings of the lower half of the modes. The modes have Bose–Einstein statistics, and the structure is frozen at every temperature. Anharmonicity, the long free paths of sound waves, any electrons' heat and a film's interfaces are left out.", "known_error": "It usually reads low, and it failed its check on changes. For about 35 chalcogenide glasses and films at room temperature, it gave a median of about 0.75 of the measured value, and 0.6 to 1.15 for eight in ten. Most bulk selenides read about 0.7, as did Ge₂Sb₂Te₅, the best-measured film, while one laboratory's films and two Te-rich glasses mostly read high. It followed the changes among bulk Ge–Ga–Se glasses, but among like tellurides it did worse than assuming none. Other temperatures are unchecked, and many such glasses soften or crystallise below 600 K.", "at_300_k_w_per_m_k": 0.193, "along_x_y_and_z_at_300_k_w_per_m_k": [0.225, 0.205, 0.15], "by_temperature_w_per_m_k": {"100 K": 0.172, "150 K": 0.184, "200 K": 0.189, "250 K": 0.192, "300 K": 0.193, "400 K": 0.195, "500 K": 0.196, "600 K": 0.196}}, "dielectric_response": {"method": "Perturbation theory in r²SCAN+rVV10 by our DFT code, on one shifted k-point, with the ions' part from the harmonic modes at Γ. One soft mode can dominate that part in a cell.", "known_error": "These weren't checked against measurements, and defect levels in a quenched cell's gap can inflate them. In 99 chalcogenide cells the electronic constant was a median 6% above that of a method in VASP, and the static one 9%.", "electronic_dielectric_constant": 8.57, "static_dielectric_constant": 15.2, "mean_born_charges_e": {"Ge": 2.19, "In": 3.12, "Se": -1.65}}, "run_times": ["r²SCAN+rVV10 relaxation, perturbation theory with a field and Allen–Feldman sums in our DFT code (101 atoms): 847 s on 16 vCPUs (AMD EPYC)."]}